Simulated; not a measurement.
{"material": "amorphous Sn₇₈Al₂₂ oxide", "family": "amorphous oxide semiconductors", "design": {"base": "Sn", "second": "Al", "second_percent": 22, "third": null, "third_percent": 0, "fourth": null, "fourth_percent": 0}, "nominal_atomic_percent": {"Al": 7.61, "O": 65.4, "Sn": 26.99}, "method": "One cell of this glass, which learned potentials quenched from the melt and DFT then relaxed. One cell's values scatter about the glass's. Springs kept the hot anions from pairing. So fast a quench leaves more disorder than a real glass has, and the composition may really crystallise or unmix. VASP then calculated the cells in r²SCAN+rVV10 at one k-point, without spin. A cell counts as relaxed if no force is over 0.15 eV/Å. A learned potential proposes how the ions follow a strain or a field, and directions in which it slides are pinned. That can leave one cell's modulus a fifth too high. The moduli are Voigt's averages, an upper bound. Neighbours are counted within 1.32 times the cation's usual distance to its three nearest anions, and their means are over the cations. The mean bond length averages each kind of bond's median. The formation energy is from the elements' crystals and molecules, whose runs had their own cutoff and k-meshes, with no correction. The electrons' responses are plain r²SCAN's. The spectrum is of independent electrons on a finer mesh, with the empty bands raised by HSE06's shift. Tauc's line is fitted where α is 30,000 to 200,000 per cm, and no gap is given where it ends well below the cells' lowest transitions. The index is at 633 nm, from ε∞ in a finite field, with that spectrum's dispersion.", "check_against_measurements": {"summary": "Against measurements on dense films and bulk glasses of oxides and oxynitrides, this method's mean error, and its root-mean-square error in a change, were: density 1% low and 5% (45 cases); Young's modulus 18% low and 21% (29 cases); index 1% high and 3% (34 cases); dielectric constant κ 3% low and 37% (76 cases); Tauc gap 13% low and 23% (31 cases, and 1 with no value). Over amorphous materials of all sorts, they were 1% high and 2% for 50 bond lengths, and 1% high and 13% for 53 coordination numbers. No formation energy or thermal conductivity was compared.", "properties": {"density": {"bar": "met", "least_change_taken_as_resolved": "12%"}, "Young's modulus": {"bar": "missed, with an error in a change of 21% (23% among films), against a bar of 11% and 64% for predicting no change", "least_change_taken_as_resolved": "26%"}, "refractive index": {"bar": "missed, with an error in a change of 4.1% among films, against a bar of 3.5% and 19% for predicting no change", "least_change_taken_as_resolved": "7%"}, "dielectric constant κ": {"bar": "missed, with an error in a change of 37% (45% among films), against a bar of 15% and 90% for predicting no change", "least_change_taken_as_resolved": "57%"}, "mean bond length": {"bar": "missed, with an error in a change of 2.7% among films, against a bar of 2% and 22% for predicting no change", "least_change_taken_as_resolved": "4%"}, "mean coordination number": {"bar": "missed, with an error in a change of 13% (15% among films), against a bar of 10% and 69% for predicting no change", "least_change_taken_as_resolved": "17%"}}}, "atoms_in_the_cell": {"Al": 8, "O": 68, "Sn": 28}, "density_g_per_cm3": 6.112, "youngs_modulus_gpa": 138.442, "mean_coordination": 5.833, "mean_bond_length_angstrom": 2.037, "formation_energy_ev_per_atom": -2.0, "static_dielectric_constant": 15.089, "bulk_modulus_gpa": 120.077, "shear_modulus_gpa": 52.928, "hse06_gap_between_levels_at_gamma_ev": 2.568, "failures": [], "structure_from_the_learned_potential": {"cubic_cell_side_angstrom": 10.814, "positions_angstrom": {"Al": [[9.011, 0.415, 1.74], [2.75, 10.463, 7.16], [8.619, 1.123, 4.621], [4.22, 9.04, 5.1], [2.509, 4.094, 1.154], [5.527, 5.488, 3.169], [10.65, 2.802, 7.008], [1.68, 9.049, 3.981]], "O": [[9.645, 4.282, 2.799], [6.598, 3.013, 10.698], [2.063, 0.201, 10.694], [1.114, 8.022, 2.497], [6.354, 5.672, 7.406], [8.64, 2.251, 1.435], [0.859, 3.557, 0.655], [7.125, 10.767, 8.495], [9.91, 1.138, 3.376], [4.444, 7.523, 6.043], [3.55, 2.693, 4.591], [0.86, 10.601, 7.493], [9.486, 7.015, 2.72], [3.327, 8.294, 3.67], [4.382, 0.305, 3.989], [10.779, 6.101, 10.576], [1.693, 10.511, 2.879], [6.024, 9.305, 4.709], [4.986, 9.393, 1.338], [1.833, 4.766, 8.771], [3.677, 3.591, 10.629], [1.346, 2.904, 6.144], [0.399, 5.431, 4.992], [5.601, 3.817, 2.406], [4.921, 0.775, 10.325], [2.75, 5.813, 0.414], [9.033, 3.441, 9.892], [4.682, 10.034, 6.721], [3.19, 2.412, 1.836], [7.864, 5.297, 0.757], [2.639, 5.044, 6.247], [8.003, 8.006, 10.674], [0.673, 2.406, 8.657], [5.719, 3.697, 5.626], [9.165, 8.53, 7.888], [7.649, 2.724, 4.038], [8.542, 6.043, 8.846], [8.734, 7.468, 5.231], [10.662, 0.88, 0.847], [7.19, 3.052, 8.201], [10.413, 4.48, 7.648], [4.326, 4.052, 8.003], [3.115, 9.399, 8.582], [5.262, 8.557, 9.842], [7.279, 5.452, 3.471], [3.679, 6.596, 8.176], [9.277, 2.224, 6.087], [8.507, 5.052, 5.991], [5.735, 5.881, 10.209], [4.303, 5.427, 4.379], [3.156, 1.209, 7.809], [7.972, 0.093, 0.211], [0.869, 7.724, 7.019], [2.327, 5.13, 2.657], [10.634, 9.461, 10.145], [2.604, 8.614, 0.559], [1.219, 2.714, 3.487], [7.13, 8.398, 2.414], [4.931, 6.639, 1.952], [5.912, 1.333, 2.302], [10.783, 9.081, 4.599], [8.739, 10.294, 5.687], [6.788, 1.235, 5.629], [2.498, 9.753, 5.503], [7.9, 10.719, 3.256], [9.447, 0.691, 8.867], [9.74, 9.538, 1.894], [6.681, 8.387, 7.374]], "Sn": [[0.531, 0.512, 9.459], [7.969, 6.849, 7.116], [6.1, 7.724, 0.688], [10.593, 2.574, 2.104], [4.656, 5.485, 6.371], [2.688, 1.285, 3.41], [6.748, 10.239, 6.516], [3.817, 9.962, 10.432], [0.021, 4.274, 9.723], [4.91, 2.27, 0.753], [7.536, 3.31, 6.256], [9.28, 5.676, 4.238], [8.616, 9.624, 9.524], [0.951, 5.833, 6.996], [3.856, 5.324, 9.629], [8.892, 8.818, 3.596], [2.646, 3.031, 7.706], [2.877, 7.139, 1.992], [9.268, 6.714, 0.765], [4.691, 8.272, 7.916], [2.145, 4.277, 4.448], [10.464, 9.273, 6.559], [5.536, 2.263, 4.169], [5.977, 10.127, 2.867], [7.808, 1.668, 9.655], [7.683, 3.807, 2.214], [7.281, 4.699, 9.555], [0.871, 9.666, 1.151]]}}, "structure_relaxed_by_dft": {"cubic_cell_side_angstrom": 10.793, "positions_angstrom": {"Al": [[8.991, 0.407, 1.728], [2.738, 10.456, 7.144], [8.604, 1.128, 4.608], [4.194, 9.101, 5.048], [2.497, 4.068, 1.155], [5.523, 5.487, 3.166], [10.648, 2.781, 7.0], [1.645, 9.016, 3.96]], "O": [[9.657, 4.276, 2.792], [6.581, 3.014, 10.697], [2.065, 0.191, 10.682], [1.085, 7.976, 2.471], [6.34, 5.701, 7.391], [8.62, 2.244, 1.431], [0.855, 3.54, 0.65], [7.096, 10.771, 8.468], [9.893, 1.124, 3.363], [4.409, 7.547, 6.008], [3.585, 2.618, 4.599], [0.854, 10.611, 7.486], [9.466, 7.001, 2.723], [3.281, 8.251, 3.672], [4.309, 0.099, 3.971], [10.777, 6.096, 10.566], [1.656, 10.469, 2.847], [6.057, 9.266, 4.715], [4.976, 9.367, 1.331], [1.836, 4.771, 8.764], [3.655, 3.56, 10.599], [1.377, 2.886, 6.141], [0.409, 5.419, 4.983], [5.606, 3.81, 2.413], [4.929, 0.763, 10.322], [2.751, 5.783, 0.425], [9.015, 3.438, 9.881], [4.648, 10.045, 6.684], [3.185, 2.374, 1.846], [7.871, 5.318, 0.755], [2.641, 5.044, 6.229], [7.978, 8.001, 10.638], [0.679, 2.404, 8.656], [5.732, 3.74, 5.619], [9.151, 8.531, 7.857], [7.665, 2.742, 4.025], [8.54, 6.039, 8.824], [8.71, 7.462, 5.225], [10.636, 0.875, 0.827], [7.174, 3.056, 8.191], [10.407, 4.466, 7.628], [4.342, 4.053, 7.986], [3.097, 9.382, 8.558], [5.254, 8.535, 9.811], [7.274, 5.452, 3.47], [3.673, 6.592, 8.157], [9.269, 2.222, 6.078], [8.503, 5.057, 5.986], [5.724, 5.864, 10.207], [4.288, 5.397, 4.365], [3.16, 1.207, 7.826], [7.942, 0.09, 0.212], [0.86, 7.725, 6.989], [2.318, 5.083, 2.663], [10.609, 9.425, 10.108], [2.606, 8.57, 0.551], [1.236, 2.666, 3.498], [7.114, 8.365, 2.398], [4.919, 6.626, 1.952], [5.83, 1.318, 2.354], [10.74, 9.055, 4.579], [8.723, 10.309, 5.684], [6.755, 1.249, 5.587], [2.434, 9.766, 5.486], [7.881, 10.702, 3.234], [9.423, 0.702, 8.846], [9.71, 9.502, 1.866], [6.669, 8.392, 7.371]], "Sn": [[0.524, 0.523, 9.462], [7.962, 6.859, 7.103], [6.086, 7.697, 0.676], [10.586, 2.555, 2.106], [4.644, 5.515, 6.355], [2.699, 1.221, 3.422], [6.726, 10.236, 6.495], [3.812, 9.931, 10.412], [0.017, 4.276, 9.705], [4.898, 2.266, 0.758], [7.539, 3.324, 6.257], [9.277, 5.666, 4.234], [8.588, 9.613, 9.493], [0.958, 5.832, 6.981], [3.847, 5.316, 9.611], [8.859, 8.799, 3.583], [2.659, 3.03, 7.725], [2.861, 7.099, 1.998], [9.275, 6.751, 0.765], [4.676, 8.272, 7.883], [2.151, 4.233, 4.452], [10.449, 9.289, 6.537], [5.563, 2.328, 4.159], [5.96, 10.09, 2.871], [7.781, 1.669, 9.643], [7.699, 3.826, 2.197], [7.277, 4.7, 9.544], [0.864, 9.612, 1.128]]}}, "run_times": ["melt and quench on the learned potential PET-MAD-S 1.6, 6 runs (101 to 104 atoms): 5,962 to 11,098 s each on 4 vCPUs (AMD EPYC).", "r²SCAN+rVV10 relaxation in VASP, 6 runs (101 to 104 atoms): 336 to 3,031 s each on 16 vCPUs (AMD EPYC, Intel Xeon).", "r²SCAN response to a field in VASP, 4 runs (101 to 104 atoms): 1,099 to 1,752 s each on 16 vCPUs (AMD EPYC, Intel Xeon).", "r²SCAN+rVV10 force constants in VASP, 4 runs (101 to 104 atoms): 688 to 1,071 s each on 16 vCPUs (AMD EPYC, Intel Xeon).", "r²SCAN+rVV10 elastic constants in VASP, 6 runs (101 to 104 atoms): 899 to 1,753 s each on 16 vCPUs (AMD EPYC, Intel Xeon).", "HSE06 levels in VASP, 4 runs (101 to 104 atoms): 199 to 370 s each on 16 vCPUs (AMD EPYC, Intel Xeon).", "r²SCAN optical spectrum in VASP, 4 runs (101 to 104 atoms): 1,218 to 3,673 s each on 16 vCPUs (AMD EPYC, Intel Xeon).", "r²SCAN response to a field in VASP (again, by damped steps, as the Born charges had missed their sum rule) (104 atoms): 4,516 s on 16 vCPUs (AMD EPYC)."]}